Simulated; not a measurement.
{"formula": "PbMgSnBr6", "space_group": "P4_2nm", "property": "relaxed structure and formation energy", "method": {"name": "r²SCAN+rVV10", "program": "dft"}, "notes": ["A learned potential took the relaxation's first steps, and DFT finished it. No distortion of lower symmetry was looked for, except any that an order of spins or orbitals brings, so the crystal may be unstable against one.", "The values with spin–orbit coupling rest on a further run, with no atom moved. All the others leave it out. In our tests on four compounds of Pb, formation energies lay 0.12 eV per atom below measured enthalpies on average without the coupling, and 0.03 below with it.", "The hull is built from a list of measured and predicted phases of these elements, in the same method. Most of those were relaxed by a learned potential and then loosely by DFT, which in a few left the potential's cell as it was.", "Without spin–orbit coupling, which lowers free atoms of Tl, Pb, Bi and Po, the cohesive energy is too high.", "A label such as Br1 counts that element's sites, in the structure's order.", "Our list of phases has no other structure of this formula, so none was compared.", "Without spin–orbit coupling, the gap in r²SCAN+rVV10 of a halide of Tl or Pb is typically about 10% too narrow.", "With spin–orbit coupling a gap in r²SCAN+rVV10 is usually too narrow, so it needn't be nearer the real one than the gap without."], "values": {"formation_energy_eV_per_atom": -1.128, "energy_above_hull_meV_per_atom": 71, "cohesive_energy_eV_per_atom": 3.05, "band_gap_eV": 2.86, "gap_is_direct": false, "least_direct_gap_eV": 2.96, "density_g_per_cm3": 4.63, "volume_Å3_per_atom": 33.06, "magnetic_order": "none", "formation_energy_with_spin_orbit_eV_per_atom": -1.091, "band_gap_with_spin_orbit_eV": 2.41, "least_direct_gap_with_spin_orbit_eV": 2.47, "dimensions_of_bonding": 3, "is_polar": true, "nearest_neighbours_Å": {"Mg–Br": 2.68, "Sn–Br": 2.94, "Pb–Br": 3.0}, "neighbours": {"Pb": "6 Br (2 at 3.00, 2 at 3.01 and 2 at 3.02 Å) [PbBr₆ octahedron, angles 76 to 98°]", "Mg": "6 Br (4 at 2.68 and 2 at 2.69 Å) [MgBr₆ octahedron, angles 85 to 94°]", "Sn": "6 Br (2 at 2.94, 2 at 2.97 and 2 at 2.99 Å) [SnBr₆ octahedron, angles 76 to 97°]", "Br1": "1 Mg at 2.68 Å, 1 Sn at 2.94 Å and 1 Pb at 3.01 Å", "Br2": "1 Mg at 2.68 Å, 1 Sn at 2.97 Å and 1 Pb at 3.00 Å", "Br3": "1 Mg at 2.69 Å, 1 Sn at 2.99 Å and 1 Pb at 3.02 Å"}, "lowest_mixture_of_other_formulas": [{"formula": "MgBr2", "space_group": "P-3m1", "share_of_atoms": 0.333, "formation_energy_eV_per_atom": -1.71, "structure_is_from": "the Materials Project"}, {"formula": "PbBr2", "space_group": "Pnma", "share_of_atoms": 0.333, "formation_energy_eV_per_atom": -1.055, "structure_is_from": "the Materials Project"}, {"formula": "SnBr2", "space_group": "Pnma", "share_of_atoms": 0.333, "formation_energy_eV_per_atom": -0.832, "structure_is_from": "the Materials Project"}], "energy_above_that_mixture_meV_per_atom": 71}, "structure": {"cell": {"a": 6.799, "c": 12.874}, "sites": [["Pb", "2a", 0, 0, 0], ["Mg", "2a", 0, 0, 0.334], ["Sn", "2a", 0, 0, 0.6679], ["Br", "4c", 0.1877, 0.1877, 0.4878], ["Br", "4c", 0.1921, 0.1921, 0.1832], ["Br", "4c", 0.22, 0.22, 0.8321]], "relaxed_in": "r²SCAN+rVV10", "before_relaxation": {"source": "a calculated one from the Alexandria database", "space_group": "P4_2nm", "cell": {"a": 6.902, "c": 13.073}, "sites": [["Pb", "2a", 0, 0, 0], ["Mg", "2a", 0, 0, 0.334], ["Sn", "2a", 0, 0, 0.668], ["Br", "4c", 0.1862, 0.1862, 0.4876], ["Br", "4c", 0.1904, 0.1904, 0.1834], ["Br", "4c", 0.2181, 0.2181, 0.832]]}}, "notes_on_the_results": {"notes": ["Through its 6 Br, Pb shares edges with 1 Mg and 1 Sn, and corners with 4 Mg and 4 Sn. Through its 6 Br, Mg shares edges with 1 Pb and 1 Sn, and corners with 4 Pb and 4 Sn. Through its 6 Br, Sn shares edges with 1 Pb and 1 Mg, and corners with 4 Pb and 4 Mg.", "The formation energy is relative to fcc Pb, hcp Mg, grey Sn and solid Br₂.", "No moments survive from a start with parallel spins.", "The band gap is indirect, from a point near k = (0.18, 0, 0) to a point near k = (0.25, 0.25, 0). At their nearest, the two edges' k-points lie 0.24 Å⁻¹ apart. The least direct gap lies at a point near k = (0.24, 0.24, 0). Here k is in the reciprocal axes of the conventional cell."], "on_the_method": {"known_error": "On compounds with a large volume per atom in our tests, it missed measured formation enthalpies by 0.06 eV per atom and volumes by 1.7% on average. Its competing phases and elements may have used any of our builds. Put on one zero, their energies agreed within 0.13 meV per atom in nine of ten, but about one magnetic run in fifty ended in another state."}}, "run_times": {"relaxation_and_ground_state": ["The learned potential PET-MAD, first guess at the structure, which DFT may not use (18 atoms): 15 s on 4 vCPUs (AMD EPYC).", "r²SCAN+rVV10 single point, 3 runs (18 atoms): from 28 s (18 k-points) to 39 s (64 k-points) on 4 vCPUs (Intel Xeon), summing to 96 s.", "r²SCAN+rVV10 relaxation (18 atoms, 16 k-points, 5 steps): 16 s on 16 vCPUs (Intel Xeon).", "r²SCAN+rVV10 single point with band energies, 2 runs (18 atoms, 16 k-points): 19 s (bands at 29 k-points) and 22 s (bands at 32 k-points) on 16 vCPUs (Intel Xeon).", "r²SCAN+rVV10+SOC single point with band energies, 2 runs (18 atoms, 18 k-points): 34 s (with a search for the band edges over many further k-points) and 41 s (bands at 13 k-points) on 16 vCPUs (Intel Xeon).", "Together these used 43 vCPU-minutes."]}}